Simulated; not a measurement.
{"formula": "Hf2V3Mo", "space_group": "R-3m", "property": "optical response and colour of a metal", "method": {"name": "r²SCAN", "program": "dft", "known_error": "In our tests on 21 metals, its reflectance near 633 nm missed the measured one by 4 percentage points in the median, but by 19 to 28 in copper, TiN and AuAl₂, and in an earlier test by 38 in VN."}, "notes": ["The spectrum is that of independent particles, without local fields or spin–orbit coupling. The free electrons' damping isn't calculated, but taken as 0.1 eV. The transitions between bands are smeared by 0.1 eV, and their lifetimes, which would smooth peaks and dips, are left out.", "A reflectance is a flat surface's at normal incidence, and the colour is that of its mirror reflection in daylight. They and ε are means over polarisations. The film is free-standing and has that mean ε, and the sunlight is AM1.5G. The sphere is far smaller than the wavelength, and a value for a range is a mean over photon energy. The dip is the lowest clear local minimum from 390 to 750 nm, and its place is only rough.", "These are the figures of the magnetic order that is given, and can change much with that order. The plasma energy and colour can be far off if the moments are false.", "The lowest plasmon is taken as the first energy at which ε₁ rises through zero with an ε₂ under 2, or under 5 if that zero is sharp. The strongest peak of energy loss can lie far higher. Over 8 eV ε₁ often grazes zero, so the plasmon can be many eV wide, and another zero could have counted. Its energy hasn't been tested against measurement."], "caution": "The crystal's structure or ground state is in some doubt; see the notes after the results.", "structure": {"cell": {"a": 5.308, "c": 12.231}, "sites": [["Hf", "6c", 0, 0, 0.3743], ["V", "9d", 0.5, 0, 0.5], ["Mo", "3a", 0, 0, 0]], "relaxed_in": "r²SCAN", "starting_structure": "a calculated one from the Alexandria database"}, "values": {"unscreened_plasma_energy_of_free_electrons_eV": 3.44, "least_unscreened_plasma_energy_over_polarisations_eV": 3.24, "polarisation_of_plasmon_and_onset": "along c", "lowest_plasmon_eV": 19.47, "interband_onset_eV": null, "reflectance_percent": {"450 nm": 62, "550 nm": 64, "633 nm": 60, "650 nm": 60}, "permittivity_at_633_nm": {"ε1": 6.9, "ε2": 36}, "dip_in_reflectance": {"wavelength_nm": 720, "reflectance_percent": 59}, "interband_ε2": {"0.5 eV": 93, "0.75 eV": 58, "1 eV": 45, "1.25 eV": 37, "1.5 eV": 33, "2 eV": 37, "3 eV": 20, "5 eV": 8.8}, "colour_CIELAB": {"L*": 84, "a*": -3, "b*": 1, "C*": 3}, "sunlight_absorbed_by_an_opaque_piece_percent": 37, "daylight_through_a_10_nm_film_percent": 11, "width_of_hyperbolic_range_eV": 0.0, "absorption_of_a_small_sphere_in_water_um2_per_um3": {"400 to 700 nm": 9.7, "700 to 1350 nm": 3.8}, "mean_interband_ε2_from_800_to_2500_nm": 49}, "ground_state": {"method": "r²SCAN", "program": "dft", "energy_above_hull_meV_per_atom": 0, "magnetic_order": "ferrimagnetic", "kind_of_order_is_decided_in_this_method": false}, "notes_on_the_results": {"notes": ["The free electrons' plasma energy is 3.44 eV (3.3 across c and 3.7 along c). The plasmon is given for light polarised along c, where the crystal conducts best. That polarisation's ε₁ first rises through zero at 1.38 eV, but with an ε₂ of 36 that is too damped to count as a plasmon. The lowest zero that is sharp, or has little loss, is the plasmon at 19.47 eV.", "For light polarised along c, the ε₂ of the transitions between bands is already over 1 at 0.3 eV, the lowest energy that is looked at, so no onset is given. A clear window, in which it stays under 1 just above the plasmon, is looked for only where the plasmon lies under 5 eV.", "At 633 nm, depending on the polarisation, it reflects 59% across c and 63% along c, a contrast of 4 points.", "The absorption of a small sphere of it in water has no strong, clear peak between 0.5 and 5 eV, but rises to 59 μm² per μm³ by 5 eV. The sphere's plasmon needs ε₁ near −3.5 and a small ε₂.", "From 0.94 eV to 1.37 eV, ε₁ is negative for one polarisation and positive for another, and that is the widest of several such stretches. But to count as hyperbolic it has to be larger in size than ε₂ in both, and no such range is 0.05 eV wide. Within that stretch it comes nearest at 1.23 eV, where ε is 3.0 + 36i across c and −4.4 + 43i along c.", "The remaining notes are on the crystal's structure and ground state.", "The magnetic order is undecided, since the lowest states are too close to rank with confidence. DFT often gives a metal weak moments that the real one lacks, so this one's may not be real."]}, "run_times": {"this_property": ["r²SCAN single point with independent-particle optics (6 atoms, 1,024 k-points, 115 bands, k·p interpolation between the k-points, spin-polarised): 99 s on 16 vCPUs (AMD EPYC)."]}}